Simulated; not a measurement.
{"formula": "Hg3AsSe4I", "space_group": "P6_3mc", "property": "spin–orbit splittings at the band edges", "method": {"name": "r²SCAN with spin–orbit coupling", "program": "dft", "known_error": "In our tests on 11 semiconductors with no atom heavier than tellurium, r²SCAN's split-off energies were typically 5% under the measured ones (in Carrier and Wei, arXiv:cond-mat/0403409), while its gaps are usually too narrow, and its spin splittings have had only one test against measurement (Sakano et al., arXiv:1205.3005)."}, "notes": ["The bands, and so the gap, were made self-consistent with spin–orbit coupling, with no atom moved.", "Coordinates of k are in the reciprocal axes of the conventional cell.", "The remaining notes are on the crystal's structure and ground state.", "The gap in r²SCAN+rVV10 is typically 20 to 30% too narrow, by our tests.", "With spin–orbit coupling a gap in r²SCAN+rVV10 is usually too narrow, so it needn't be nearer the real one than the gap without."], "caution": "The crystal's structure or ground state is in some doubt; see the notes after the results.", "structure": {"cell": {"a": 7.75, "c": 9.986}, "sites": [["Hg", "6c", 0.4965, 0.5035, 0], ["As", "2a", 0, 0, 0.011], ["Se", "2b", "1/3", "2/3", 0.1381], ["Se", "6c", 0.1509, 0.8491, 0.3788], ["I", "2b", "1/3", "2/3", 0.7211]], "relaxed_in": "r²SCAN+rVV10", "starting_structure": "a measured one from the Crystallography Open Database"}, "values": {"r²SCAN_gap_without_the_coupling_eV": 1.59, "r²SCAN_gap_with_the_coupling_eV": 1.46, "valence_top_at": "near k = (0.01, 0, 0.27)", "conduction_bottom_at": "near k = (0.01, 0, 0.27)", "valence_spin_splitting_meV": 0, "conduction_spin_splitting_meV": 3}, "measured": ["Measured: band gap 2.13 eV (optical absorption).", "Measured: optical gap 2.13 eV (taken as an indirect gap, at an unstated temperature, from a Tauc plot of absorption, on a single crystal)."], "ground_state": {"method": "r²SCAN+rVV10", "program": "dft", "energy_above_hull_meV_per_atom": 0, "magnetic_order": "none"}, "notes_on_the_results": {"notes": ["Without the coupling, neither edge is a threefold level that lies clear of the other bands, so no split-off energy is given.", "Spins at the valence edge: the band's two branches lie within 1 meV of each other. The edge lies 0.145 Å⁻¹ from A, where time reversal makes them meet, and 24 meV higher than the band there. That is more than the splitting, so the edge has been moved by something else, and no linear coefficient describes it.", "Spins at the conduction edge: the band's two branches lie 3.2 meV apart. The edge lies 0.145 Å⁻¹ from A, where time reversal makes them meet, and 225 meV lower than the band there. That is more than the splitting, so the edge has been moved by something else, and no linear coefficient describes it.", "The remaining notes are on the crystal's structure and ground state.", "The ground state's band edges weren't searched for again with spin–orbit coupling, so its gap with that may be too wide."]}, "run_times": {"this_property": ["r²SCAN single point, 2 runs (18 atoms): 26 s (3×3×3 k-mesh) and 49 s (100 k-points) on 4 vCPUs (AMD EPYC).", "r²SCAN single point with band energies, 2 runs (18 atoms, 3×3×3 k-mesh): 17 s (bands at 23 k-points) and 24 s (bands at 42 k-points) on 16 vCPUs (AMD EPYC).", "r²SCAN+SOC single point with band energies (18 atoms, 3×3×3 k-mesh, with a search for the band edges over many further k-points): 91 s on 16 vCPUs (AMD EPYC).", "Together these used 40 vCPU-minutes."]}}